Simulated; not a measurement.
{"formula": "Pb2B2O5", "space_group": "P1", "property": "point defect", "of": {"defect": "interstitial O"}, "method": {"name": "r²SCAN supercell at one k-point, searched from several starting structures in PBEsol, corrected for its size, and set against HSE06's band edges", "program": "VASP 6.6.1, with our DFT code for the band edges and the permittivity, and pydefect 0.10.1 for the correction"}, "notes": ["Charges from +2 to −2 were calculated, in a supercell of 108 atoms whose images lie 11.7 Å apart. There, at one mean-value k-point, away from Γ, VASP relaxed 18 defect structures with PBEsol, and then, with r²SCAN, the best at each charge that the defect held. A relaxation stops, often at its first step in the second functional, once it is predicted to gain under 4 meV more in the first or 8 meV in the second, and that gain is counted. One that runs out of steps may have up to 50 meV left. The size correction (after Kumagai and Oba) uses a static permittivity of 10.8 to 16.0 by axis.", "The remaining notes are on the crystal's structure and ground state.", "The gap in r²SCAN is typically 20 to 30% too narrow, by our tests.", "With spin–orbit coupling a gap in r²SCAN is usually too narrow, so it needn't be nearer the real one than the gap without."], "caution": "Some of these results are doubtful; see the notes after them.", "structure": {"cell": {"a": 6.999, "b": 7.243, "c": 7.843, "alpha": 76.39, "beta": 76.63, "gamma": 73.66}, "sites": [["Pb", "1a", 0, 0, 0], ["Pb", "1a", 0.0168, 0.0841, 0.4871], ["Pb", "1a", 0.1926, 0.5564, 0.328], ["Pb", "1a", 0.566, 0.9541, 0.8559], ["Pb", "1a", 0.6642, 0.4707, 0.6621], ["Pb", "1a", 0.7514, 0.4872, 0.1711], ["B", "1a", 0.0431, 0.6396, 0.7983], ["B", "1a", 0.1895, 0.3099, 0.6991], ["B", "1a", 0.2023, 0.3453, 0.0069], ["B", "1a", 0.4906, 0.8596, 0.3942], ["B", "1a", 0.5234, 0.1634, 0.1583], ["B", "1a", 0.53, 0.1572, 0.4825], ["O", "1a", 0.0334, 0.2586, 0.0983], ["O", "1a", 0.0455, 0.1889, 0.7305], ["O", "1a", 0.0782, 0.5215, 0.6735], ["O", "1a", 0.117, 0.562, 0.9557], ["O", "1a", 0.305, 0.266, 0.8427], ["O", "1a", 0.3255, 0.2877, 0.5236], ["O", "1a", 0.3445, 0.3235, 0.1262], ["O", "1a", 0.4699, 0.9702, 0.2272], ["O", "1a", 0.4866, 0.6675, 0.4335], ["O", "1a", 0.5153, 0.9504, 0.5223], ["O", "1a", 0.614, 0.2102, 0.2933], ["O", "1a", 0.6627, 0.1712, 0.5965], ["O", "1a", 0.6709, 0.1463, 0.9938], ["O", "1a", 0.9023, 0.4318, 0.407], ["O", "1a", 0.9314, 0.8271, 0.7695]], "relaxed_in": "r²SCAN", "starting_structure": "a calculated one from the Materials Project"}, "values": {"host_band_gap_eV": 3.76, "stable_charges": [0, -1, -2], "further_charges_may_be_stable": true, "transition_levels": [{"charges": "0/-1", "above_valence_band_eV": 1.83, "below_conduction_band_eV": 1.94}, {"charges": "-1/-2", "above_valence_band_eV": 1.85, "below_conduction_band_eV": 1.92}], "formation_energy_with_fermi_level_at_valence_band_top_eV": {"0": 1.54, "-1": 3.37, "-2": 5.22}, "formation_energy_with_fermi_level_in_mid_gap_eV": 1.46, "growth_for_these_energies": {"favours_the_defect": "most", "chemical_potentials_from_elements_at_0_K_eV": {"O": -1.1}, "in_equilibrium_with": ["O₂ gas at 1000 K and 1 bar"]}, "opposite_growth": {"chemical_potentials_from_elements_at_0_K_eV": {"O": -2.64}, "in_equilibrium_with": ["elemental Pb", "solid PbB₄O₇ from the Materials Project"], "adds_to_formation_energy_eV": 1.54}, "unpaired_electrons": {"0": 0, "-1": 1, "-2": 0}, "capture_of_a_carrier": {"charge_before": -1, "captures": "electron", "zero_phonon_line_eV": 1.92, "relaxation_energy_eV": 1.1, "mean_phonon_energy_meV": null, "huang_rhys_factor": null, "classical_barrier_to_nonradiative_capture_eV": null, "emission_peak_if_radiative_eV": 0.82, "emission_width_at_300_K_eV": 0.65}}, "ground_state": {"method": "r²SCAN", "program": "our DFT code", "energy_above_hull_meV_per_atom": 0, "magnetic_order": "none"}, "notes_on_the_results": {"notes": ["Aligned by the mean electrostatic potential, HSE06's valence-band top lies 0.48 eV below r²SCAN's, and its conduction-band bottom 0.19 eV above r²SCAN's, whose gap is 3.09 eV with the supercell's settings. These values leave out spin–orbit coupling, which narrows the ground state's gap by 0.14 eV. Unless it is said below, a deep level stays put while those edges move, so its depth changes by that edge's shift.", "At a charge of −2, it has 1 B at 1.46 Å. At a charge of −1, with one unpaired electron and 63% of the atoms' spin on one O and one Pb, it has 3 Pb at 2.18 to 2.42 Å. At a charge of 0, it has 2 Pb at 2.02 to 2.42 Å. At a charge of +2, it has 2 Pb at 2.11 Å.", "From its element at 0 K, whatever else that would form, it costs 1.10 eV less.", "At a charge of −1 the defect can capture an electron from the conduction-band bottom, which frees 1.92 eV. The atoms then rearrange, by 21.2 amu^½ Å in mass-weighted distance, and give 1.10 eV to phonons, so the emission peaks at 0.82 eV. Of that relaxation, 0.29 eV is the correction for the cell's size, mostly for the ions' polarisation beyond it. The motion and its forces are only those within the cell. An atom moves by 1.5 Å or more, so that distance is too long if a like site lies nearer. By the forces that set off that motion, the phonons' mean energy is 54 meV, and so the Huang–Rhys factor is 20. That makes the band 0.57 eV wide at half its height in the cold, and 0.65 eV at 300 K. The two states' parabolas cross 0.15 eV up, which is the classical barrier to capture without light. Any error in HSE06's gap passes into these energies. One pair of parabolas doesn't describe so long a move, so the phonons' energy, the Huang–Rhys factor and the barrier can't be trusted. The electron is taken from its band's edge, though by this method it first traps itself in this crystal, by perhaps 0.18 eV, which would lower the zero-phonon line by as much. In our tests in GaN, this method's emission peaks were 0.15 to 0.9 eV too low.", "At a charge of +2, but for the move of the valence-band top to HSE06's, holes are bound hardly more deeply than in the perfect crystal, if at all, and may lie on the host. So that charge isn't counted. Whether a charge more positive than 0 is stable isn't known, since that turns on an energy that this method can't give.", "These numbers aren't settled, and are only for information. With the Fermi level at the valence-band top, the formation energy came out at 0.12 eV at a charge of +2 and 0.86 eV at +1. Counted from the valence-band top, the runs put the level (+2/0) at 0.71 eV.", "O₂ is taken as no richer than at 1000 K and 1 bar, and all else is at 0 K. With the Fermi level less than 1.15 eV below the conduction-band bottom its energy is below zero, so it would form until it had pushed the Fermi level back.", "The charge −1 is stable by only 0.01 eV, which is within this method's error, so it may not be stable at all. Each charge's spin was chosen at a k-point that splits degenerate levels, and in PBEsol unless another came close there, so a higher one may be the true one. Only its likeliest places were calculated, so a lower one may have been missed. Only the nearest neighbours are listed, so longer bonds may be left out. In such a compound of Pb, HSE06's gap may be too wide as well as too narrow, and the levels' depths err with it. The edges' error also passes into the formation energies of charged states, and of those with a shallow or localised carrier."], "on_the_method": {"known_error": "This sort of defect wasn't checked systematically, but donors' levels deeper than 0.1 eV were 0.4 eV from measured ones on average, and anion vacancies' 0.6 eV; formation energies were 0.5 eV off for Schottky and Frenkel pairs, nearly all in halides, and a like calculation of neutral oxygen vacancies was 0.8 eV off."}}, "run_times": {"this_property": ["Our DFT code, r²SCAN single point (27 atoms, 36 k-points): 12 s on 16 vCPUs (AMD EPYC).", "Our DFT code, HSE06 single point with band energies (27 atoms, 18 k-points, bands at 4 k-points): 3.3 min on 16 vCPUs (AMD EPYC).", "Our DFT code, r²SCAN single point with band energies (27 atoms, 60 k-points, bands at 4 k-points): 17 s on 16 vCPUs (AMD EPYC).", "Our DFT code, r²SCAN DFPT Γ-point phonons, permittivity and Born charges with their ground state (27 atoms, 36 k-points, further k-points of its own for the field's response): 1.8 min on 16 vCPUs (AMD EPYC).", "pydefect, finite-size charge corrections, 30 runs: 2 to 8 s each on 4 vCPUs, summing to 1.7 min.", "Its runs, timed or not, include those on the perfect crystal, and any on an element, but not those behind its hull of competing phases."]}}